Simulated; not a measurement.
{"formula": "YAcGeO5", "space_group": "C2/c", "property": "Bader charges", "method": {"name": "r²SCAN, with Bader's analysis of the density", "program": "our DFT code", "known_error": "In our tests on over 100 crystals, our DFT code's and VASP's mean charges of an element differed by 0.01 e in the median, and by about 0.3 e at most, in perchlorates, where our DFT code's match a calculation with all the electrons."}, "notes": ["A Bader charge is not an oxidation state: in a salt it's usually smaller, and in an alloy it also counts how the atoms share the space.", "Our own script averages the atoms' charges, and gives any maximum of the density on a bond between two like atoms of a non-metal or metalloid to those atoms.", "The values leave out spin–orbit coupling.", "The remaining notes are on the crystal's structure and ground state.", "The gap in r²SCAN is typically 20 to 30% too narrow, by our tests."], "structure": {"cell": {"a": 7.076, "b": 9.787, "c": 7.548, "beta": 110.38}, "sites": [["Y", "4a", 0, 0, 0], ["Ac", "4e", 0, 0.3346, 0.25], ["Ge", "4e", 0, 0.6797, 0.25], ["O", "4e", 0, 0.0993, 0.25], ["O", "8f", 0.1146, 0.2145, 0.6266], ["O", "8f", 0.1644, 0.4304, 0.9209]], "relaxed_in": "r²SCAN", "starting_structure": "a calculated one from the Alexandria database"}, "values": {"mean_charges_e": {"Y": 2.25, "Ac": 2.34, "Ge": 2.41, "O": -1.4}, "mean_basin_volumes_Å3": {"Y": 12.4, "Ac": 22.4, "Ge": 8.1, "O": 15.9}}, "ground_state": {"method": "r²SCAN", "program": "our DFT code", "energy_above_hull_meV_per_atom": 39, "magnetic_order": "none"}, "run_times": {"this_property": ["Our DFT code, r²SCAN single point with Bader charges (16 atoms, 180 k-points): 9 s on 16 vCPUs (AMD EPYC)."]}}